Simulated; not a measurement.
{"material": "amorphous Ge₂₈Sb₁₉Se₂₇Te₂₆", "nominal_atomic_percent": {"Ge": 28.0, "Sb": 19.0, "Se": 27.0, "Te": 26.0}, "how_its_cells_were_made": "A learned potential (a NEP) cooled 6 melts of about 100 atoms (starting temperature 1200 K) at 0.7 to 2.1 K/ps, under 0.3 GPa, and another, PET-MAD, annealed them. VASP, in r²SCAN+rVV10 without spin, then relaxed each glass's atoms and volume at 0 K. The melts were cooled under a load, which was chosen to bring six trial glasses near their measured densities. So fast a quench leaves more disorder than a real glass has, and the composition may really crystallise or unmix.", "cell": "Number 2 of 6. One cell's values scatter about the glass's.", "atoms_in_the_cell": {"Ge": 29, "Sb": 20, "Se": 28, "Te": 27}, "structure": {"method": "A learned potential's quench, last relaxed in r²SCAN+rVV10 by our DFT code.", "cubic_cell_side_angstrom": 14.739, "positions_angstrom": {"Ge": [[8.65, 13.38, 7.12], [2.55, 3.34, 4.25], [5.67, 3.66, 11.86], [1.55, 4.7, 7.24], [1.08, 14.05, 11.84], [13.91, 2.46, 9.72], [4.13, 3.58, 0.38], [4.87, 13.17, 4.06], [6.42, 6.97, 12.8], [9.88, 13.07, 1.41], [4.47, 4.98, 4.07], [11.37, 7.9, 9.27], [12.78, 0.04, 13.25], [8.72, 2.39, 10.9], [2.95, 1.85, 10.13], [13.63, 14.47, 6.17], [0.52, 2.21, 0.88], [7.24, 4.78, 8.43], [14.12, 5.35, 2.77], [4.21, 7.15, 5.32], [7.54, 11.02, 3.94], [7.92, 14.2, 12.72], [6.74, 12.0, 1.7], [5.64, 12.14, 6.34], [10.59, 4.06, 8.49], [14.72, 8.71, 14.59], [13.41, 14.12, 3.67], [9.95, 5.21, 13.39], [7.26, 11.64, 9.91]], "Sb": [[11.34, 11.6, 7.52], [14.18, 12.22, 7.55], [11.94, 8.52, 2.5], [3.22, 7.77, 1.14], [11.67, 2.53, 1.33], [7.51, 10.81, 14.1], [0.97, 12.72, 3.23], [0.08, 10.75, 5.15], [7.09, 7.79, 2.24], [3.62, 9.81, 12.29], [12.03, 8.24, 12.36], [7.97, 3.48, 1.82], [11.33, 11.64, 10.42], [13.72, 7.42, 6.08], [14.34, 6.55, 12.99], [12.2, 3.27, 6.42], [3.79, 6.59, 9.91], [7.01, 0.15, 4.06], [3.88, 13.17, 9.65], [7.99, 7.04, 4.91]], "Se": [[0.15, 13.51, 13.95], [4.35, 12.31, 1.88], [3.0, 0.67, 12.19], [3.63, 3.51, 6.53], [5.15, 2.65, 9.77], [5.12, 5.63, 1.68], [9.58, 12.4, 13.71], [13.8, 2.31, 13.73], [1.96, 10.06, 14.64], [2.56, 0.34, 8.37], [8.58, 2.57, 8.34], [7.58, 14.3, 1.39], [13.14, 9.57, 10.33], [14.07, 0.07, 10.45], [7.65, 4.79, 11.09], [7.65, 11.08, 7.38], [9.54, 2.87, 14.28], [8.87, 13.05, 4.49], [5.15, 8.74, 14.29], [1.82, 12.01, 10.82], [4.33, 5.5, 12.68], [11.81, 14.66, 0.97], [9.36, 6.06, 8.01], [1.99, 8.0, 11.17], [6.15, 7.87, 6.51], [0.86, 5.73, 4.88], [11.2, 9.04, 7.08], [6.22, 14.43, 6.93]], "Te": [[2.53, 7.47, 7.36], [3.63, 11.14, 7.72], [3.99, 9.13, 3.55], [9.23, 9.8, 2.12], [2.3, 0.3, 0.87], [9.2, 6.0, 1.56], [5.68, 12.61, 12.85], [9.89, 2.33, 3.56], [4.21, 1.78, 2.46], [5.83, 8.5, 10.54], [11.71, 6.31, 4.41], [8.86, 13.82, 10.15], [6.95, 4.36, 4.79], [12.65, 10.26, 14.27], [12.29, 5.84, 0.09], [11.23, 0.65, 6.87], [5.99, 1.97, 13.73], [13.37, 5.92, 8.44], [12.29, 10.95, 3.93], [9.2, 9.8, 10.6], [2.62, 14.12, 4.98], [0.15, 8.0, 2.4], [1.47, 4.63, 0.94], [1.42, 3.88, 10.47], [11.19, 3.67, 11.11], [0.04, 2.09, 7.06], [14.09, 2.0, 3.26]]}}, "density": {"method": "The volume that VASP's r²SCAN+rVV10 gave after the learned potential's quench.", "known_error": "It was about 4% under the measured density in 32 chalcogenide glasses and films.", "g_per_cm3": 5.29}, "thermal_conductivity": {"method": "Calculated by the harmonic theory of Allen and Feldman, in r²SCAN+rVV10 without spin, by our plane-wave PAW DFT code. That relaxed the cell's atoms again at its volume, to 0.003 eV/Å, and found its force constants by perturbation theory, at 300 eV and Γ. They were interpolated to 4×4×4 wavevectors, with the long-ranged forces of the Born charges. A mode's diffusivity sums its couplings to the others by the heat flux, and we gave that sum's delta function a Gaussian's standard deviation of 0.32 meV, which is four spacings of the lower half of the modes. The modes have Bose–Einstein statistics, and the structure is frozen at every temperature. Anharmonicity, the long free paths of sound waves, any electrons' heat and a film's interfaces are left out.", "known_error": "It usually reads low, and it failed its check on changes. For about 35 chalcogenide glasses and films at room temperature, it gave a median of about 0.75 of the measured value, and 0.6 to 1.15 for eight in ten. Most bulk selenides read about 0.7, as did Ge₂Sb₂Te₅, the best-measured film, while one laboratory's films and two Te-rich glasses mostly read high. It followed the changes among bulk Ge–Ga–Se glasses, but among like tellurides it did worse than assuming none. Other temperatures are unchecked, and many such glasses soften or crystallise below 600 K.", "at_300_k_w_per_m_k": 0.156, "along_x_y_and_z_at_300_k_w_per_m_k": [0.158, 0.135, 0.176], "by_temperature_w_per_m_k": {"100 K": 0.142, "150 K": 0.151, "200 K": 0.154, "250 K": 0.155, "300 K": 0.156, "400 K": 0.157, "500 K": 0.158, "600 K": 0.158}}, "dielectric_response": {"method": "Perturbation theory in r²SCAN+rVV10 by our DFT code, on one shifted k-point, with the ions' part from the harmonic modes at Γ. One soft mode can dominate that part in a cell.", "known_error": "These weren't checked against measurements, and defect levels in a quenched cell's gap can inflate them. In 99 chalcogenide cells the electronic constant was a median 6% above that of a method in VASP, and the static one 9%. In this cell, the program warned that the k-points may be too few for this response.", "electronic_dielectric_constant": 15.1, "static_dielectric_constant": 33.7, "mean_born_charges_e": {"Ge": 2.29, "Sb": 2.6, "Se": -2.32, "Te": -1.98}}, "notes_on_the_results": {"remarks": ["1 of the 6 melts showed Bragg peaks at first, and ended amorphous only when cooled again, faster."]}, "run_times": ["r²SCAN+rVV10 relaxation, perturbation theory with a field and Allen–Feldman sums in our DFT code (104 atoms): 3,058 s on 16 vCPUs (AMD EPYC)."]}